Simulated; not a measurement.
{"formula": "Ta2Ni", "space_group": "I4/mcm", "property": "pair of antisites", "of": {"defect": "Ni and Ta on each other's sites", "charge": 0}, "method": {"name": "r²SCAN supercell, relaxed in a fixed cell", "program": "dft", "known_error": "It wasn't checked against measurement; in seven tests a larger cell changed it by up to 0.34 eV, and may change it by more where the two atoms aren't neighbours or leave their sites."}, "notes": ["Two nearby atoms of unlike elements, from among Ni and Ta, were exchanged in a supercell of 48 atoms that repeats every 9.7 Å, and all atoms were relaxed in the fixed cell.", "The values leave out spin–orbit coupling."], "values": {"energy_to_exchange_two_nearby_atoms_eV": 2.65}, "structure": {"cell": {"a": 6.19, "c": 4.84}, "sites": [["Ta", "8h", 0.1591, 0.6591, 0], ["Ni", "4a", 0, 0, 0.25]], "relaxed_in": "r²SCAN", "starting_structure": "a measured one from the Crystallography Open Database"}, "ground_state": {"method": "r²SCAN", "program": "dft", "energy_above_hull_meV_per_atom": 0, "magnetic_order": "none"}, "notes_on_the_results": {"notes": ["The pair is Ni–Ta (2.62 Å), whose exchange takes 2.65 eV.", "The mean distance to the atoms that were nearest to each site goes from 2.58 to 2.70 Å with Ta on Ni's site and from 2.73 to 2.67 Å with Ni on Ta's site.", "A learned potential (PET-OMat) gave DFT its first guess, and found no other low minimum by pushing the atoms around this pair, leaving aside any in which it goes back."]}, "run_times": {"this_property": ["The learned potential PET-OMat, relaxations of a supercell with an antisite pair (48 atoms, 1 defect position): 27 s on 16 vCPUs (AMD EPYC).", "r²SCAN relaxation in a fixed cell, 2 runs (48 atoms, 3×3×3 k-mesh): 10 min (3 steps) and 24 min (6 steps) on 16 vCPUs.", "r²SCAN single point, 3 runs (48 atoms): from 15 min (3×3×3 k-mesh, spin-polarised) to 32 min (192 k-points) on 16 vCPUs, summing to 63 min.", "r²SCAN single point, 2 runs (6 atoms): 3 s (6×6×6 k-mesh) and 11 s (1,536 k-points) on 4 vCPUs (AMD EPYC).", "Together these used 26 vCPU-hours.", "Its runs, timed or not, include those on the perfect crystal."]}}